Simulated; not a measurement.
{"formula": "Hf5Ni2Pt", "space_group": "Ibam", "property": "electric field gradients and quadrupole couplings", "method": {"name": "r²SCAN", "program": "our DFT code", "known_error": "These runs use's own PAW data, which differ from the ground state's."}, "notes": ["The gradients are for atoms at rest. Vzz is the tensor's principal value of largest size. A coupling is the size of eQVzz/h, for the isotope's tabulated quadrupole moment Q (Stone, IAEA, INDC(NDS)-0833, 2021). A site's number counts its element's sites in the structure's order.", "Spin–orbit coupling is left out, which can move the gradients at and beside Hf and Pt. In our tests it moved some heavy elements' by next to nothing, and Bi's in Bi₂Se₃ by over half.", "We haven't compared a gradient at Pt with measurement, so the known error doesn't cover it."], "caution": "Some of these results are doubtful; see the notes after them.", "values": {"sites": {"Hf1": {"Vzz_1e21_V_per_m2": -14.6, "asymmetry": 0.97, "isotope": "177Hf", "quadrupole_coupling_size_MHz": 1190, "highest_NQR_line_MHz": 229}, "Hf2": {"Vzz_1e21_V_per_m2": 6.87, "asymmetry": 0.18, "isotope": "177Hf", "quadrupole_coupling_size_MHz": 560, "highest_NQR_line_MHz": 120}, "Ni": {"Vzz_1e21_V_per_m2": 6.07, "asymmetry": 0.43, "isotope": "61Ni", "quadrupole_coupling_size_MHz": 23.8, "highest_NQR_line_MHz": 12.2}, "Pt": {"Vzz_1e21_V_per_m2": 19.2, "asymmetry": 0.82, "Vzz_axis": "along a"}}}, "structure": {"cell": {"a": 6.336, "b": 6.8, "c": 13.5}, "sites": [["Hf", "4c", 0, 0, 0], ["Hf", "16k", 0.1652, 0.3328, 0.1478], ["Ni", "8j", 0.1259, 0.6356, 0], ["Pt", "4a", 0, 0, 0.25]], "relaxed_in": "r²SCAN", "starting_structure": "a calculated one from the Alexandria database"}, "ground_state": {"method": "r²SCAN", "program": "our DFT code", "energy_above_hull_meV_per_atom": 45, "magnetic_order": "none"}, "notes_on_the_results": {"notes": ["By Löwdin's projections in our DFT code, Pt's d orbitals hold 8.77 electrons, and dxy + dx²−y² − (dxz + dyz)/2 − dz² is −0.02, with z along the axis of Vzz. These counts move charge from anions to cations, so they compare only between sites with like neighbours, and to about 0.03 electron. A positive imbalance makes Vzz more positive, but uneven p orbitals, which aren't counted, often outweigh it.", "The gradient at Pt is what is left of large parts that cancel.", "The gradient at Ni is less sure than the known error says. In our repeats of gradients over 0.3 × 10²¹ V/m² that passed our other checks, our DFT code's and VASP's sizes differed by over a quarter at 17 of 48 sites of Ni, against 4% of the sites of most other elements.", "At Hf1, Hf2 and Ni, a coarser mesh of k-points may change the gradient by up to a quarter, or by 0.04 × 10²¹ V/m² where it is small.", "Where the asymmetry is near 1, Vzz's sign and axis say little."]}, "run_times": {"this_property": ["Our DFT code, r²SCAN single point with electric field gradients (16 atoms, 640 k-points): 38 s on 16 vCPUs (Intel Xeon).", "Our DFT code, r²SCAN single point with electric field gradients on a coarser k-mesh as a check (16 atoms, 320 k-points): 2.3 min on 4 vCPUs (Intel Xeon).", "Our DFT code, r²SCAN single point (16 atoms, 320 k-points): 56 s on 16 vCPUs (Intel Xeon).", "Together these used 34 vCPU-minutes."]}}